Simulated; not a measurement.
{"formula": "CaFe3Ti4O12", "space_group": "Im-3", "property": "electric field gradients and quadrupole couplings", "method": {"name": "r²SCAN+U (U = 2.5 eV on Fe and 1.4 eV on Ti)", "program": "dft", "known_error": "In our tests on 74 crystals, none a known magnet or with a U, 83 quadrupole couplings lay typically 10% from the measured ones, but small ones can be far off, and in four salts with nearly degenerate d orbitals Fe's Mössbauer splittings were mostly 1.6 to 3 times too large."}, "notes": ["The gradients are for atoms at rest. Vzz is the tensor's principal value of largest size. A coupling is the size of eQVzz/h, for the isotope's tabulated quadrupole moment Q (Stone, IAEA, INDC(NDS)-0833, 2021).", "The gradients are those of the magnetic state, whose order, uneven filling of the orbitals or slight distortion can give a site a gradient or an asymmetry that the structure's symmetry forbids. Where it makes a site's atoms differ, the largest is given. An NQR line leaves out the hyperfine field of that order, which would split it.", "The remaining notes are on the crystal's structure and ground state.", "The measured crystal that matches it was made under high pressure, and may be only metastable at normal pressure.", "In our tests on oxides, the gap in r²SCAN with a U missed measured ones by 0.5 eV on average, and was about as often too wide as too narrow.", "r²SCAN+U can choose the wrong magnetic order, or give one to a crystal that really has none."], "caution": "The crystal's structure or ground state is in some doubt; see the notes after the results.", "structure": {"cell": {"a": 7.48}, "sites": [["Ca", "2a", 0, 0, 0], ["Fe", "6b", 0, 0.5, 0.5], ["Ti", "8c", 0.25, 0.25, 0.25], ["O", "24g", 0, 0.1882, 0.2986]], "relaxed_in": "r²SCAN+U (U = 2.5 eV on Fe and 1.4 eV on Ti)", "starting_structure": "a measured one from the Crystallography Open Database"}, "values": {"sites": {"Ca": {"Vzz_1e21_V_per_m2": 0.0}, "Fe": {"Vzz_1e21_V_per_m2": -18.3, "asymmetry": 0.55}, "Ti": {"Vzz_1e21_V_per_m2": -0.33, "asymmetry": 0.0, "Vzz_axis": "along ⟨111⟩", "isotope": "49Ti", "quadrupole_coupling_size_MHz": 1.96, "highest_NQR_line_MHz": 0.419}, "O": {"Vzz_1e21_V_per_m2": -1.3, "asymmetry": 0.21, "isotope": "17O", "quadrupole_coupling_size_MHz": 0.806, "highest_NQR_line_MHz": 0.24}}}, "ground_state": {"method": "r²SCAN+U", "program": "dft", "energy_above_hull_meV_per_atom": 29, "magnetic_order": "ferromagnetic", "kind_of_order_is_decided_in_this_method": false}, "notes_on_the_results": {"notes": ["Among the atoms of Ti, Vzz lies along 4 different directions.", "The remaining notes are on the crystal's structure and ground state.", "The magnetic order is undecided, since the lowest states are too close to rank with confidence.", "The gap depends on the order: in r²SCAN+U and on the same k-points, another state, with opposed spins and no net moment, has a gap that is 0.12 eV wider.", "The electrons with a U may settle in several states, and this is the lowest that a search found in this cell."]}, "run_times": {"this_property": ["r²SCAN+U single point with electric field gradients (20 atoms, 6×6×6 k-mesh, spin-polarised): 28 s on 4 vCPUs (AMD EPYC)."]}}